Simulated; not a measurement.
{"formula": "Tl2SbBr5", "space_group": "C2", "property": "band gap", "method": {"name": "HSE06, without phonons or spin–orbit coupling, but for the values that name the coupling", "program": "dft", "known_error": "In our tests on 150 semiconductors to which it gave 1 to 4 eV, HSE06 missed the measured gap by 0.3 eV on average, and was up to about 1 eV too narrow in ionic ones."}, "notes": ["HSE06's band edges were sought on its k-mesh, at points where the ground state's bands lie at or near their edges, and where its own levels pointed to a narrower gap. So a place that symmetry doesn't fix is usually taken from those bands, and is only rough.", "The change that spin–orbit coupling makes to the gap is from HSE06 made self-consistent with it.", "In our tests on five halides of Tl or Pb, HSE06's gap with the coupling was 0.4 to 1.0 eV narrower than the measured one.", "Coordinates of k are in the reciprocal axes of the conventional cell."], "caution": "The crystal's structure or ground state is in some doubt; see the notes after the results.", "values": {"band_gap_eV": 2.0, "gap_type": "indirect", "valence_top_at": "near k = (0.17, 0.42, −0.54)", "conduction_bottom_at": "zone-boundary point k = (0.5, 0.5, 0)", "least_direct_gap_eV": 2.06, "least_direct_gap_at": "zone-boundary point k = (0.5, 0.5, −0.5)", "band_gap_with_spin_orbit_eV": 1.91, "least_direct_gap_with_spin_orbit_eV": 1.99}, "structure": {"cell": {"a": 12.837, "b": 5.915, "c": 9.312, "beta": 117.64}, "sites": [["Tl", "4c", 0.2157, 0, 0.7204], ["Sb", "2a", 0, -0.0041, 0], ["Br", "2a", 0, 0.4385, 0], ["Br", "4c", 0.0455, 0.9948, 0.3221], ["Br", "4c", 0.2433, 0.0004, 0.1153]], "relaxed_in": "r²SCAN+rVV10", "starting_structure": "a calculated one from the Alexandria database"}, "ground_state": {"method": "r²SCAN+rVV10", "program": "dft", "energy_above_hull_meV_per_atom": 78, "band_gap_eV": 1.59, "band_gap_with_spin_orbit_eV": 1.51, "magnetic_order": "none"}, "notes_on_the_results": {"notes": ["The remaining notes are on the crystal's structure and ground state.", "The crystal lies 78 meV per atom above another structure of this formula, one built by analogy with a form of Tl₂PuBr₅, in space group Pnma."]}, "run_times": {"this_property": ["HSE06 single point with band energies, 2 runs (8 atoms): 10 s (12 k-points, bands at 4 k-points) and 32 s (30 k-points, bands at 3 k-points) on 16 vCPUs (Intel Xeon).", "HSE06+SOC single point with band energies (8 atoms, 12 k-points, bands at 4 k-points): 1.8 min on 16 vCPUs (Intel Xeon).", "Together these used 41 vCPU-minutes."]}}